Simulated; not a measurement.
{"formula": "CeB4", "space_group": "P4/mbm", "property": "relaxed structure and ground state", "method": {"name": "vdW-DF-cx", "program": "VASP 6.6.1", "in_general": "The crystal is relaxed with density functional theory in VASP, a plane-wave PAW code, using vdW-DF-cx, a nonlocal van der Waals functional, with spin. DFT starts from a learned potential's guess (PET-MAD or PET-OMat) where that lies near the starting structure, and from the starting structure too where the guess goes far. A few collinear magnetic orders are tried wherever a moment survives, and the relaxation keeps the starting symmetry unless such an order lowers it. All this is at 0 K, for perfectly ordered crystals, without zero-point energy, spin–orbit coupling or a Hubbard U. VASP gives the energies, forces and stresses, and our own optimiser moves the atoms and the cell, with the stress corrected for the finite cutoff."}, "notes": ["Ce's 4f electrons are in the valence. Functionals often place such levels poorly, and we haven't tested vdW-DF-cx on them."], "structure": {"cell": {"a": 7.162, "c": 4.061}, "sites": [["Ce", "4g", 0.187, 0.687, 0], ["B", "4e", 0, 0, 0.2015], ["B", "4h", 0.4121, 0.9121, 0.5], ["B", "8j", 0.0388, 0.1767, 0.5]], "relaxed_in": "vdW-DF-cx", "starting_structure": "a measured one from the Crystallography Open Database", "before_relaxation": {"space_group": "P4/mbm", "cell": {"a": 7.203, "c": 4.101}, "sites": [["Ce", "4g", 0.1855, 0.6855, 0], ["B", "4e", 0, 0, 0.202], ["B", "4h", 0.412, 0.912, 0.5], ["B", "8j", 0.0388, 0.1745, 0.5]]}}, "values": {"volume_Å3_per_atom": 10.42, "density_g_per_cm3": 5.85, "formation_energy_eV_per_atom": -0.64, "band_gap_eV": 0.0, "magnetic_order": "none"}, "measured": ["Measured at an unlisted temperature: a = 7.203 Å and c = 4.101 Å (Zeitschrift für Naturforschung B 62, 896, 2007; COD 7209492). The relaxed volume is 2.1% smaller. In the measured cell, the relaxed fractional coordinates put every atom within 0.02 Å of its measured place."], "notes_on_the_results": {"notes": ["Relaxed CeB₄: space group P4/mbm, 20 atoms in the primitive cell, 10.42 Å³ per atom, 5.85 g/cm³", "Neighbours: Ce has 18 B at 2.74 to 3.05 Å and 5 Ce (4 at 3.69 and 1 at 3.79 Å). B1 has 5 B (1 at 1.64 and 4 at 1.77 Å) and 4 Ce at 2.74 Å. B2 has 3 B (2 at 1.72 and 1 at 1.78 Å) and 6 Ce (4 at 2.92 and 2 at 3.05 Å). B3 has 5 B (1 at 1.72, 2 at 1.77 and 2 at 1.83 Å) and 4 Ce (2 at 2.77 and 2 at 2.83 Å).", "Formation energy: −0.640 eV per atom, from fcc Ce (space group Fm-3m) and α-rhombohedral B (space group R-3m).", "Magnetism: no moments survive from a start with parallel spins.", "Band gap (vdW-DF-cx): none, so it is a metal. The density of states at the Fermi level, averaged over about 0.1 eV, is 0.66 per eV per atom."]}, "run_times": {"this_calculation": ["VASP, vdW-DF-cx single point, 2 runs (20 atoms): 63 s (24 k-points, spin-polarised, light settings) and 2.2 min (216 k-points) on 32 vCPUs (AMD EPYC).", "The learned potential PET-OMat, finite-difference Hessian to precondition DFT's relaxation (20 atoms): 10 s on 4 vCPUs (AMD EPYC).", "VASP, vdW-DF-cx relaxation (20 atoms, 90 k-points, 4 steps): 6.7 min on 32 vCPUs (AMD EPYC).", "VASP, vdW-DF-cx single point with band energies (20 atoms, 216 k-points, bands at 77 k-points): 2.1 min on 32 vCPUs (AMD EPYC).", "Together these used 6.4 vCPU-hours."]}}